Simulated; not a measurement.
{"subject": "A step of wet etching: the Ge–Ge bond of Ge(OH)₃–GeH₃, attacked in water by OH⁻ with N(CH₃)₄⁺, with 3 further water molecules", "context": "The cluster is a free molecule that stands for one site of germanium, with no lattice to hold it. The etchant is met in concentrated TMAH. Clusters and etchants are crossed systematically, so this needn't be a workable etch, and one step's rate isn't a film's etch rate.", "cluster_smiles": "[OH][Ge:1]([OH])([OH])[GeH3:2]", "etchant_smiles": "[OH-:3].C[N+](C)(C)C", "numbered_atoms": "1 is the centre, 2 leaves it, and 3 or an atom like it attacks. Protons on N, O, S and halogens are free to move, so the names are of the starting forms.", "total_charge": 0, "method": {"search": "A learned potential (OrbMol-v2), with a correction for the solvent that we fitted to DFT, searched at random for the complexes, intermediates and saddles, with protons passing directly or by way of the other molecules. It kept only paths on which the named etchant breaks the named bond, though a water may bind the centre too, and which leave the cluster's other bonds whole. So an attack by another of the molecules, on another bond or on a capping group may be faster. Most of that search ran on a quicker network that we taught to copy the potential, which then refined the lowest. All structures are closed shells, so no path by way of radicals, or of the solid's own electrons and holes, was searched.", "structures_and_vibrations": "B3LYP-D4 in PySCF, in a C-PCM continuum of water with SMD's radii (but at least 2 Å for metals), then converged the lowest candidates, followed each saddle downhill to both its ends by relaxations in short steps, and gave the vibrations, by differences of its forces. Its basis is def2-SVP on H to F, and def2-TZVP on heavier atoms without the main groups' f functions, with diffuse functions on N, chalcogens and halogens. Every structure, vibration and energy here is from DFT or beyond. ", "energies": "Final energies are single points by PySCF, in the def2-TZVPD basis with density fitting, in SMD's continuum of water at 25 °C, with SMD18's radii for Br and I and at least 2 Å for each metal. Elements past Kr have def2's scalar-relativistic core potentials, and there is no other relativity, no spin–orbit coupling and no counterpoise correction. The second continuum is C-PCM, with 1.2 times the van der Waals radii (1.32 Å for H, and at least 2.4 Å for metals) and no surface tensions. The values in a vacuum are on the same structures. There most ions with two or more negative charges don't bind their last electrons, which only the basis holds in. CCSD(T) is a composite estimate of its basis limit in a vacuum, with ωB97M-V's solvation energy added: Hartree–Fock in quadruple zeta, MP2's correlation extrapolated from triple and quadruple zeta (both by PySCF), and Psi4's DLPNO-CCSD(T) less its local MP2 in triple zeta, with its normal cut-offs, but for a tight one on pairs and looser ones on triples. The bases are jun-cc-pV(n+d)Z for H, B to F and Al to Cl, cc-pwCVnZ for the d block, and aug-cc-pwCVnZ less its highest diffuse shell for the heavier p block, with core potentials from Cu on. The d block's outer cores and the heavier p block's d shells are correlated, and other cores are frozen. On 14 small reactions of ours, the local approximation was 0.014 eV (0.6% of their mean size) from canonical CCSD(T) on average, and at most 0.04 eV (3%), and bound every complex a little too weakly.", "charges_and_bond_orders": "Charges, Wiberg's bond orders (both in intrinsic atomic orbitals) and frontier levels are ωB97M-V's in SMD. Atoms are numbered by their lines in that point's own structure, and angles are in degrees.", "free_energies": "A free energy adds to each method's energy the zero-point and thermal terms of a rigid rotor and harmonic oscillator, with Grimme's free-rotor entropy for soft modes, at 1 mol/L. Each state is the lowest arrangement that was found for it, with no symmetry number or entropy of conformers, so values are for one bond. Changes of conformer and of hydrogen bonds, the moves of protons away from an intermediate's centre or within the reactants' and products' complexes, and a metal's uptake of water are all taken to be fast.", "barriers_and_rates": "The barrier is the largest rise in free energy along the path, from the separate reactants, their complex, or any intermediate that is reached before that rise's top. B3LYP-D4, with estimated thermal terms, judges which minima off the path are so reached. But where such a minimum seemed deep enough to raise the barrier, and its way in lay within about 30 kJ/mol of that top, ωB97M-V at 25 °C settles it for all methods. Every method's barrier is along the path that is lowest by ωB97M-V, which needn't be its own lowest. Rates are Eyring's, with no tunnelling or recrossing. The continuum is that of pure water at 25 °C at every temperature, which is a rough stand-in for a hot or concentrated bath, and its own entropy is counted in the energy. Bringing molecules together costs a gas's entropy here, so a barrier from the separate reactants probably grows too fast with temperature, by roughly 15 kJ/mol in 100 K, and these rates give no reliable activation energy."}, "known_errors": "These calculations missed their check against measurements, in every method. On 31 measured rates of molecules in water, ωB97M-V's barriers are 13 kJ/mol (17%) off on average, which is over a hundredfold in rate. It orders 49 of 53 clearly different pairs of molecules' rates rightly, but its differences are about as far off as the measured ones are large. Against 19 etch rates of Si, Ge and their compounds, each taken as one site's barrier, it's 27 kJ/mol (30%) off, and orders only 16 of 21 clear pairs rightly, so it doesn't predict selectivities. Its 22 activation energies are 30 kJ/mol (51%) too low on average. No molecule tested an oxidation, fluoride's attack on Si, or any bond of Si or Ge but Si–O, and nothing tested HfO₂, ZrO₂, a low-k film or any III–V compound but AlN. For bonds of Ge, ωB97M-V rightly makes SiGe slower than Si in TMAH, but with a barrier 40 kJ/mol (46%) too high. That of Ge in H₂O₂ is 57 (83%) too high, which wrongly makes it slower than Si there, though it really etches far faster. Water's own path also runs in such a bath, so a barrier above water's doesn't mean that this etchant slows the step. In our own tests, three new searches in place of the one, with an earlier and less thorough way of following them up, moved 102 barriers by 4 kJ/mol (6%) on average, 13 of them by over 10, and by at most 26. Converging and vibrating the structures again in a triple-zeta basis on every atom moved 21 smaller cases' barriers by 1.2 kJ/mol (1.4%) on average, and by at most 4. The forces leave out the grid's response. Adding it, on a finer grid, moved 34 structures' free energies by 0.3 kJ/mol on average (0.4% of a typical barrier), and by at most 3.", "separate_reactants": {"about": "The zero of every level is the cluster alone at 1 mol/L, and the etchant together with its waters at 1 mol/L, each in the continuum. That leaves out the coming together of C₄H₁₂N⁺ and OH⁻ from a dilute bath, whose free energy is +6 kJ/mol by ωB97M-V at 1 mol/L, from three waters round each.", "cluster": {"centre": "Ge2", "centre's_charge": 1.37, "centre's_neighbours": [{"atoms": "Ge2–Ge5", "group": "GeH₃, which leaves", "length_ang": 2.442, "bond_order": 0.9, "charge": 0.26}, {"atoms": "Ge2–O1", "group": "OH", "length_ang": 1.804, "bond_order": 0.75, "charge": -0.89, "hydrogen_bonds_accepted": 0, "angle_from_the_leaving_atom": 117}, {"atoms": "Ge2–O3", "group": "OH", "length_ang": 1.799, "bond_order": 0.76, "charge": -0.88, "hydrogen_bonds_accepted": 0, "angle_from_the_leaving_atom": 117}, {"atoms": "Ge2–O4", "group": "OH", "length_ang": 1.813, "bond_order": 0.73, "charge": -0.89, "hydrogen_bonds_accepted": 0, "angle_from_the_leaving_atom": 114}], "highest_filled_eV": -9.989, "lowest_empty_eV": 0.733}, "etchant_with_its_waters": {"molecules": "C₄H₁₂N⁺ + OH⁻ + 3 H₂O", "highest_filled_eV": -9.823}}, "mechanism": "associative: the centre takes a new group, and the bond breaks afterwards", "lowest_path_found": [{"point": "the reactants' complex", "molecules": "Ge₂H₅O₃⁻ + C₄H₁₂N⁺ + 4 H₂O", "free_energy_at_25_C_kJ_per_mol": {"ωB97M-V": 6.5, "PBE0-D3(BJ)": 4.6, "r²SCAN-D4": 0.3, "LC-ωPBE-D3(BJ)": 10.7, "ωB97M-V in C-PCM": -8.6}, "energy_without_thermal_terms_by_ωB97M-V_kJ_per_mol": -71.5, "centre": "Ge2", "centre's_charge": 1.3, "centre's_neighbours": [{"atoms": "Ge2–Ge5", "group": "GeH₃, which leaves", "length_ang": 2.441, "bond_order": 0.91, "charge": 0.23}, {"atoms": "Ge2–O1", "group": "O", "length_ang": 1.736, "bond_order": 0.98, "charge": -1.02, "hydrogen_bonds_accepted": 2, "angle_from_the_leaving_atom": 120}, {"atoms": "Ge2–O3", "group": "OH", "length_ang": 1.823, "bond_order": 0.73, "charge": -0.92, "hydrogen_bonds_accepted": 0, "angle_from_the_leaving_atom": 106}, {"atoms": "Ge2–O4", "group": "OH", "length_ang": 1.849, "bond_order": 0.65, "charge": -0.87, "hydrogen_bonds_accepted": 1, "angle_from_the_leaving_atom": 110}], "imaginary_modes_counted_as_real_per_cm": ["28i"]}, {"point": "saddle 1", "what": "Between the two ends of its descents, Ge2–O13 forms.", "unstable_mode_per_cm": "94i", "that_mode_mostly_changes": ["Ge2–O13"], "free_energy_at_25_C_kJ_per_mol": {"ωB97M-V": 29.4, "PBE0-D3(BJ)": 32.7, "r²SCAN-D4": 27.2, "LC-ωPBE-D3(BJ)": 34.6, "ωB97M-V in C-PCM": 16.2}, "energy_without_thermal_terms_by_ωB97M-V_kJ_per_mol": -43.6, "centre": "Ge2", "centre's_charge": 1.33, "centre's_neighbours": [{"atoms": "Ge2–Ge5", "group": "GeH₃, which leaves", "length_ang": 2.431, "bond_order": 0.9, "charge": 0.24}, {"atoms": "Ge2–O1", "group": "OH", "length_ang": 1.837, "bond_order": 0.68, "charge": -0.91, "hydrogen_bonds_accepted": 0, "angle_from_the_leaving_atom": 110}, {"atoms": "Ge2–O3", "group": "OH", "length_ang": 1.817, "bond_order": 0.71, "charge": -0.85, "hydrogen_bonds_accepted": 1, "angle_from_the_leaving_atom": 118}, {"atoms": "Ge2–O4", "group": "OH", "length_ang": 1.807, "bond_order": 0.74, "charge": -0.89, "hydrogen_bonds_accepted": 0, "angle_from_the_leaving_atom": 121}, {"atoms": "Ge2–O13", "group": "OH", "length_ang": 2.573, "bond_order": 0.16, "charge": -0.93, "hydrogen_bonds_accepted": 2, "angle_from_the_leaving_atom": 81}], "other_imaginary_modes_counted_as_real_per_cm": ["5i"]}, {"point": "intermediate 1", "what": "an adduct", "molecules": "Ge₂H₇O₄⁻ + C₄H₁₂N⁺ + 3 H₂O", "free_energy_at_25_C_kJ_per_mol": {"ωB97M-V": 9.3, "PBE0-D3(BJ)": 15.3, "r²SCAN-D4": 8.6, "LC-ωPBE-D3(BJ)": 17.2, "ωB97M-V in C-PCM": -8.0}, "energy_without_thermal_terms_by_ωB97M-V_kJ_per_mol": -70.1, "centre": "Ge2", "centre's_charge": 1.34, "centre's_neighbours": [{"atoms": "Ge2–Ge5", "group": "GeH₃, which leaves", "length_ang": 2.452, "bond_order": 0.88, "charge": 0.19}, {"atoms": "Ge2–O1", "group": "OH", "length_ang": 1.952, "bond_order": 0.53, "charge": -0.97, "hydrogen_bonds_accepted": 0, "angle_from_the_leaving_atom": 94}, {"atoms": "Ge2–O3", "group": "OH", "length_ang": 1.85, "bond_order": 0.66, "charge": -0.86, "hydrogen_bonds_accepted": 1, "angle_from_the_leaving_atom": 121}, {"atoms": "Ge2–O4", "group": "OH", "length_ang": 1.838, "bond_order": 0.67, "charge": -0.84, "hydrogen_bonds_accepted": 1, "angle_from_the_leaving_atom": 125}, {"atoms": "Ge2–O12", "group": "OH", "length_ang": 1.939, "bond_order": 0.52, "charge": -0.89, "hydrogen_bonds_accepted": 1, "angle_from_the_leaving_atom": 95}]}, {"point": "saddle 2", "what": "Between the two ends of its descents, Ge2–Ge5 breaks.", "unstable_mode_per_cm": "68i", "that_mode_mostly_changes": ["Ge2–Ge5"], "free_energy_at_25_C_kJ_per_mol": {"ωB97M-V": 52.0, "PBE0-D3(BJ)": 54.9, "r²SCAN-D4": 52.6, "LC-ωPBE-D3(BJ)": 70.2, "ωB97M-V in C-PCM": 31.0}, "energy_without_thermal_terms_by_ωB97M-V_kJ_per_mol": -18.8, "centre": "Ge2", "centre's_charge": 1.71, "centre's_neighbours": [{"atoms": "Ge2–Ge5", "group": "GeH₃, which leaves", "length_ang": 3.382, "bond_order": 0.17, "charge": -0.38}, {"atoms": "Ge2–O1", "group": "OH", "length_ang": 1.8, "bond_order": 0.71, "charge": -0.83, "hydrogen_bonds_accepted": 1, "angle_from_the_leaving_atom": 77}, {"atoms": "Ge2–O3", "group": "OH", "length_ang": 1.785, "bond_order": 0.77, "charge": -0.86, "hydrogen_bonds_accepted": 0, "angle_from_the_leaving_atom": 80}, {"atoms": "Ge2–O4", "group": "OH", "length_ang": 1.774, "bond_order": 0.79, "charge": -0.91, "hydrogen_bonds_accepted": 0, "angle_from_the_leaving_atom": 179}, {"atoms": "Ge2–O12", "group": "OH", "length_ang": 1.799, "bond_order": 0.71, "charge": -0.83, "hydrogen_bonds_accepted": 1, "angle_from_the_leaving_atom": 78}]}, {"point": "intermediate 2", "what": "an intermediate with the bond broken and a new group on the centre", "molecules": "GeH₄O₄ + C₄H₁₂N⁺ + GeH₃⁻ + 3 H₂O", "free_energy_at_25_C_kJ_per_mol": {"ωB97M-V": 48.0, "PBE0-D3(BJ)": 50.7, "r²SCAN-D4": 47.5, "LC-ωPBE-D3(BJ)": 65.4, "ωB97M-V in C-PCM": 29.0}, "energy_without_thermal_terms_by_ωB97M-V_kJ_per_mol": -20.6, "centre": "Ge2", "centre's_charge": 1.77, "centre's_neighbours": [{"atoms": "Ge2–Ge5", "group": "GeH₃, which leaves", "length_ang": 3.929, "bond_order": 0, "charge": -0.4}, {"atoms": "Ge2–O1", "group": "OH", "length_ang": 1.779, "bond_order": 0.77, "charge": -0.87, "hydrogen_bonds_accepted": 0, "angle_from_the_leaving_atom": 85}, {"atoms": "Ge2–O3", "group": "OH", "length_ang": 1.793, "bond_order": 0.72, "charge": -0.84, "hydrogen_bonds_accepted": 1, "angle_from_the_leaving_atom": 76}, {"atoms": "Ge2–O4", "group": "OH", "length_ang": 1.755, "bond_order": 0.84, "charge": -0.89, "hydrogen_bonds_accepted": 0, "angle_from_the_leaving_atom": 168}, {"atoms": "Ge2–O6", "group": "OH", "length_ang": 1.781, "bond_order": 0.75, "charge": -0.85, "hydrogen_bonds_accepted": 1, "angle_from_the_leaving_atom": 57}]}, {"point": "saddle 3", "what": "Between the two ends of its descents, H21 moves from O6 to Ge5.", "unstable_mode_per_cm": "1405i", "that_mode_mostly_changes": ["O6–H21", "Ge5–H21"], "free_energy_at_25_C_kJ_per_mol": {"ωB97M-V": 69.2, "PBE0-D3(BJ)": 66.0, "r²SCAN-D4": 55.4, "LC-ωPBE-D3(BJ)": 78.1, "ωB97M-V in C-PCM": 49.9}, "energy_without_thermal_terms_by_ωB97M-V_kJ_per_mol": 10.9, "centre": "Ge2", "centre's_charge": 1.73, "centre's_neighbours": [{"atoms": "Ge2–Ge5", "group": "GeH₄, which leaves", "length_ang": 4.17, "bond_order": 0, "charge": -0.1}, {"atoms": "Ge2–O1", "group": "OH", "length_ang": 1.806, "bond_order": 0.7, "charge": -0.85, "hydrogen_bonds_accepted": 1, "angle_from_the_leaving_atom": 133}, {"atoms": "Ge2–O3", "group": "OH", "length_ang": 1.777, "bond_order": 0.77, "charge": -0.9, "hydrogen_bonds_accepted": 0, "angle_from_the_leaving_atom": 124}, {"atoms": "Ge2–O4", "group": "OH", "length_ang": 1.79, "bond_order": 0.75, "charge": -0.88, "hydrogen_bonds_accepted": 0, "angle_from_the_leaving_atom": 72}, {"atoms": "Ge2–O6", "group": "O", "length_ang": 1.742, "bond_order": 0.9, "charge": -0.94, "hydrogen_bonds_accepted": 2, "angle_from_the_leaving_atom": 42}], "other_changing_bonds": [{"atoms": "Ge5–H21", "length_ang": 1.815, "bond_order": 0.59}, {"atoms": "O6–H21", "length_ang": 1.278, "bond_order": 0.35}]}, {"point": "the products' complex", "molecules": "GeH₃O₄⁻ + C₄H₁₂N⁺ + GeH₄ + 3 H₂O", "free_energy_at_25_C_kJ_per_mol": {"ωB97M-V": -6.6, "PBE0-D3(BJ)": 2.5, "r²SCAN-D4": -6.1, "LC-ωPBE-D3(BJ)": -5.0, "ωB97M-V in C-PCM": -5.7}, "energy_without_thermal_terms_by_ωB97M-V_kJ_per_mol": -66.3, "centre": "Ge2", "centre's_charge": 1.71, "centre's_neighbours": [{"atoms": "Ge2–Ge5", "group": "GeH₄, which leaves", "length_ang": 5.467, "bond_order": 0, "charge": 0.39}, {"atoms": "Ge2–O1", "group": "OH", "length_ang": 1.803, "bond_order": 0.72, "charge": -0.9, "hydrogen_bonds_accepted": 0}, {"atoms": "Ge2–O3", "group": "OH", "length_ang": 1.786, "bond_order": 0.75, "charge": -0.91, "hydrogen_bonds_accepted": 0}, {"atoms": "Ge2–O4", "group": "OH", "length_ang": 1.806, "bond_order": 0.7, "charge": -0.89, "hydrogen_bonds_accepted": 0}, {"atoms": "Ge2–O6", "group": "O", "length_ang": 1.719, "bond_order": 1.01, "charge": -1.03, "hydrogen_bonds_accepted": 2}]}], "barrier": {"at_25_C_kJ_per_mol": {"ωB97M-V": 69.2, "PBE0-D3(BJ)": 66.0, "r²SCAN-D4": 55.4, "LC-ωPBE-D3(BJ)": 78.1, "ωB97M-V in C-PCM": 58.4}, "range_over_the_methods_kJ_per_mol": 22.7, "that_range_as_percent_of_ωB97M-V's_barrier": 33, "by_ωB97M-V_it_runs": "from the separate reactants to saddle 3", "its_parts_by_ωB97M-V_kJ_per_mol": {"energy_in_a_vacuum": -132.3, "the_continuum": 143.2, "zero_point_energy": -0.7, "thermal_enthalpy": -2.5, "minus_T_times_entropy": 61.5}, "the_same_rise_by_the_structures'_B3LYP-D4_kJ_per_mol": 77.6}, "rates": [{"celsius": 25, "barrier_by_ωB97M-V_kJ_per_mol": 69.2, "log10_of_the_rate_per_second_with_1_mol_per_L_of_etchant_with_its_parts_together": {"ωB97M-V": 0.7, "PBE0-D3(BJ)": 1.2, "r²SCAN-D4": 3.1, "LC-ωPBE-D3(BJ)": -0.9, "ωB97M-V in C-PCM": 2.6}}, {"celsius": 80, "barrier_by_ωB97M-V_kJ_per_mol": 80.6, "log10_of_the_rate_per_second_with_1_mol_per_L_of_etchant_with_its_parts_together": {"ωB97M-V": 0.9, "PBE0-D3(BJ)": 1.4, "r²SCAN-D4": 3.0, "LC-ωPBE-D3(BJ)": -0.4, "ωB97M-V in C-PCM": 3.8}}], "net_reaction": {"about": "That bond's reaction with the neutral reagent, between separate molecules in the continuum with no explicit water, each at 1 mol/L but for water, which is pure. Against eight measured equilibria, ωB97M-V's net reactions are 28 kJ/mol (109%) too favourable for the four in which HF replaces a borate's OH, and 6 (47%) off on average for the rest.", "smiles": "O + [OH][Ge]([OH])([OH])[GeH3] >> [GeH4] + [OH][Ge]([OH])([OH])[OH]", "free_energy_at_25_C_kJ_per_mol": {"ωB97M-V": -9.5, "PBE0-D3(BJ)": 0.4, "r²SCAN-D4": -10.1, "LC-ωPBE-D3(BJ)": -8.6, "CCSD(T)": -6.6, "ωB97M-V in C-PCM": -18.8}, "energy_without_thermal_terms_by_ωB97M-V_kJ_per_mol": 5.3}, "starts_in_the_search": 8385, "series": ["Ge–GeH₃, with OH or GeH₃ on the centre, in which what changes is the number of GeH₃ groups on the centre", "Ge–GeH₃, with H or OH on the centre, in which what changes is the number of OH groups on the centre", "Ge–GeH₃, with OH or F on the centre, in which what changes is the number of F groups on the centre", "M(OH)₃–M′H₃, in which what changes is the elements M and M′", "Ge(OH)₃–GeH₃ with each etchant"], "structures_ang": {"the separate cluster": ["O -0.567 -2.142 0.263", "Ge 0.351 -0.594 0.139", "O 1.337 -0.820 1.627", "O 1.568 -0.811 -1.187", "Ge -0.968 1.454 -0.036", "H -1.269 -2.207 -0.403", "H 1.903 -0.053 1.808", "H 1.298 -0.361 -2.004", "H -2.002 1.441 1.099", "H -1.651 1.455 -1.410", "H -0.002 2.638 0.104"], "the reactants' complex": ["O 0.782 -1.073 0.587", "Ge -0.399 -2.043 -0.235", "O 0.015 -3.815 -0.134", "O -0.185 -1.634 -2.026", "Ge -2.755 -1.854 0.379", "O 2.628 0.231 -0.733", "C -1.897 3.850 0.421", "N -1.082 2.592 0.432", "C -1.629 1.652 1.463", "C -1.143 1.944 -0.919", "C 0.343 2.923 0.762", "O 2.522 -1.877 -2.542", "O 2.804 -3.916 -0.637", "O 2.817 -2.322 1.649", "H 1.991 -1.855 1.289", "H 0.973 -3.949 -0.325", "H -0.832 -2.101 -2.579", "H -3.394 -0.688 -0.394", "H -2.881 -1.593 1.891", "H -3.485 -3.162 0.023", "H 3.384 0.257 -0.129", "H -2.933 3.590 0.173", "H -1.482 4.528 -0.335", "H -1.845 4.307 1.416", "H -1.025 0.737 1.453", "H -2.669 1.424 1.208", "H -1.572 2.140 2.443", "H -2.187 1.694 -1.138", "H -0.752 2.649 -1.661", "H -0.532 1.036 -0.896", "H 0.924 1.994 0.762", "H 0.370 3.394 1.752", "H 0.725 3.612 -0.001", "H 1.537 -1.868 -2.508", "H 2.747 -1.108 -1.968", "H 2.774 -3.227 -1.343", "H 2.929 -3.401 0.195", "H 2.513 -2.817 2.424", "H 1.898 -0.251 -0.221"], "saddle 1": ["O -0.349 -0.070 3.087", "Ge 0.880 0.640 1.922", "O -0.270 1.327 0.695", "O 1.393 1.922 3.088", "Ge 2.433 -1.088 1.206", "O 1.752 4.644 0.758", "C -0.252 -1.587 -1.861", "N -1.509 -2.099 -1.223", "C -1.178 -2.709 0.105", "C -2.135 -3.135 -2.107", "C -2.466 -0.961 -1.027", "O 1.306 1.783 -1.547", "O 2.569 2.102 0.645", "O -0.977 3.912 1.273", "H 2.131 3.718 0.716", "H 0.175 1.473 -0.174", "H 2.044 2.435 2.570", "H 1.918 -2.473 1.641", "H 2.586 -1.040 -0.320", "H 3.787 -0.804 1.881", "H -0.734 -0.889 2.744", "H 0.186 -0.829 -1.205", "H 0.440 -2.427 -1.988", "H -0.509 -1.151 -2.834", "H -0.710 -1.942 0.730", "H -0.484 -3.541 -0.057", "H -2.106 -3.066 0.566", "H -2.373 -2.672 -3.071", "H -3.048 -3.500 -1.622", "H -1.420 -3.955 -2.242", "H -1.987 -0.213 -0.385", "H -2.698 -0.531 -2.009", "H -3.376 -1.350 -0.556", "H 1.158 2.661 -1.927", "H -0.789 2.961 1.068", "H 3.497 1.830 0.678", "H 1.923 1.937 -0.737", "H -1.607 4.195 0.594", "H 0.799 4.495 0.928"], "intermediate 1": ["O -0.251 -2.150 3.027", "Ge 0.497 -0.534 2.225", "O 0.590 0.275 3.886", "O -1.125 -0.359 1.377", "Ge 2.441 -1.704 1.295", "O -0.289 3.119 0.080", "C -0.370 -1.824 -1.863", "N -0.141 -0.494 -2.516", "C 1.119 0.116 -1.979", "C -0.014 -0.681 -3.998", "C -1.300 0.411 -2.223", "O 0.919 1.184 1.433", "O -1.241 2.385 4.072", "O -2.441 2.030 1.523", "H 0.440 -2.663 3.471", "H 0.341 -0.380 4.557", "H -1.661 -1.140 1.583", "H 1.995 -2.684 0.191", "H 3.132 -2.530 2.404", "H 3.478 -0.732 0.693", "H -0.325 2.849 -0.849", "H -0.456 -1.668 -0.782", "H 0.484 -2.473 -2.088", "H -1.295 -2.254 -2.265", "H 1.952 -0.563 -2.193", "H 1.008 0.256 -0.898", "H 1.275 1.081 -2.474", "H -0.939 -1.132 -4.373", "H 0.148 0.301 -4.460", "H 0.840 -1.340 -4.192", "H -2.209 -0.043 -2.634", "H -1.386 0.524 -1.137", "H -1.110 1.382 -2.695", "H 0.196 2.378 0.548", "H 1.854 1.394 1.574", "H -1.706 2.327 3.208", "H -0.580 1.657 4.030", "H -1.827 2.556 0.965", "H -2.043 1.125 1.476"], "saddle 2": ["O 2.490 -0.489 1.034", "Ge 2.108 1.164 1.636", "O 3.446 2.345 1.592", "O 1.986 0.933 3.391", "Ge 2.400 1.638 -1.700", "O -1.757 0.723 2.393", "C -0.567 -1.042 -0.645", "N -1.579 -0.578 -1.650", "C -2.848 -1.357 -1.479", "C -1.859 0.881 -1.445", "C -1.041 -0.791 -3.033", "O 0.482 1.796 1.197", "O -0.033 -0.840 3.917", "O 0.974 -2.583 1.996", "H 2.569 -0.453 0.063", "H 3.634 2.567 0.662", "H 1.267 0.292 3.634", "H 2.568 0.389 -2.675", "H 3.570 2.512 -2.336", "H 1.212 2.321 -2.509", "H -2.186 1.428 2.900", "H -0.974 -0.887 0.359", "H 0.347 -0.455 -0.777", "H -0.369 -2.106 -0.818", "H -3.573 -1.011 -2.224", "H -3.228 -1.183 -0.465", "H -2.625 -2.421 -1.625", "H -2.615 1.195 -2.175", "H -0.927 1.437 -1.599", "H -2.228 1.025 -0.423", "H -0.847 -1.861 -3.169", "H -0.112 -0.217 -3.136", "H -1.789 -0.443 -3.755", "H 0.443 1.923 0.232", "H -0.999 1.159 1.937", "H 0.258 -1.538 3.286", "H -0.737 -0.346 3.436", "H 1.554 -1.883 1.613", "H 1.583 -3.244 2.359"], "intermediate 2": ["O -0.139 4.114 -1.915", "Ge 0.074 2.997 -0.548", "O -1.286 1.831 -0.458", "O -0.014 4.033 0.866", "Ge 0.935 0.347 -3.318", "O 1.634 2.142 -0.621", "C 0.588 -1.188 0.482", "N -0.358 -2.301 0.144", "C 0.329 -3.285 -0.753", "C -0.791 -2.987 1.404", "C -1.560 -1.743 -0.558", "O -1.892 0.959 2.112", "O 2.480 1.193 1.830", "O 0.288 2.437 3.008", "H 0.039 3.678 -2.766", "H -1.196 1.120 -1.116", "H 0.097 3.505 1.709", "H 1.275 -1.203 -3.499", "H 1.154 0.729 -4.854", "H -0.648 0.151 -3.449", "H 1.610 1.533 -1.426", "H 0.075 -0.482 1.143", "H 1.463 -1.616 0.985", "H 0.885 -0.688 -0.446", "H 1.205 -3.683 -0.226", "H 0.637 -2.766 -1.668", "H -0.375 -4.092 -0.988", "H -1.289 -2.252 2.047", "H -1.483 -3.796 1.141", "H 0.098 -3.391 1.903", "H -2.053 -1.029 0.111", "H -1.225 -1.240 -1.473", "H -2.235 -2.571 -0.802", "H -2.733 1.367 2.370", "H -1.752 1.235 1.177", "H 2.252 1.498 0.919", "H 3.310 1.644 2.045", "H 1.078 1.943 2.685", "H -0.481 1.854 2.803"], "saddle 3": ["O 0.498 2.909 2.750", "Ge -0.083 1.747 1.495", "O 0.094 0.171 2.295", "O -1.845 2.036 1.368", "Ge -1.027 2.191 -2.542", "O 0.750 1.938 -0.023", "C 0.271 -1.489 -1.024", "N -1.117 -2.057 -1.055", "C -1.569 -2.192 -2.477", "C -1.120 -3.403 -0.397", "C -2.050 -1.142 -0.320", "O 2.980 2.161 3.737", "O 2.991 0.485 -0.259", "O 2.783 -0.281 2.397", "H 0.522 3.824 2.424", "H 1.055 -0.081 2.360", "H -2.167 1.855 0.469", "H -2.578 2.047 -2.306", "H -0.826 1.150 -3.704", "H -0.991 3.539 -3.356", "H 0.012 2.040 -1.061", "H 0.255 -0.509 -1.511", "H 0.581 -1.386 0.021", "H 0.938 -2.175 -1.559", "H -0.876 -2.862 -3.000", "H -1.561 -1.198 -2.940", "H -2.583 -2.610 -2.482", "H -0.784 -3.284 0.640", "H -2.141 -3.802 -0.423", "H -0.438 -4.062 -0.947", "H -1.712 -1.061 0.718", "H -2.026 -0.159 -0.802", "H -3.060 -1.567 -0.365", "H 2.092 2.478 3.449", "H 2.920 2.085 4.701", "H 2.170 1.052 -0.214", "H 3.718 1.104 -0.423", "H 2.963 0.543 2.905", "H 2.963 -0.038 1.457"], "the products' complex": ["O -0.652 3.281 3.277", "Ge -0.174 1.989 2.115", "O -0.643 0.528 3.030", "O -1.400 2.211 0.807", "Ge -1.653 2.020 -3.148", "O 1.453 2.063 1.565", "C 0.581 -0.658 -0.759", "N -0.415 -1.778 -0.764", "C -0.766 -2.131 -2.178", "C 0.177 -2.973 -0.080", "C -1.653 -1.348 -0.035", "O 1.919 2.621 -0.985", "O 3.085 0.052 1.789", "O 1.294 -1.412 3.187", "H -0.485 4.167 2.919", "H 0.072 -0.155 3.081", "H -1.208 1.657 0.034", "H -2.440 1.245 -2.079", "H -0.801 1.040 -3.971", "H -2.632 2.761 -4.076", "H -0.735 3.047 -2.461", "H 0.133 0.212 -1.251", "H 0.831 -0.420 0.279", "H 1.476 -0.984 -1.302", "H 0.148 -2.449 -2.693", "H -1.188 -1.243 -2.663", "H -1.500 -2.945 -2.163", "H 0.424 -2.695 0.950", "H -0.562 -3.783 -0.093", "H 1.082 -3.271 -0.623", "H -1.376 -1.077 0.990", "H -2.077 -0.482 -0.555", "H -2.364 -2.182 -0.035", "H 1.066 2.598 -1.444", "H 1.697 2.416 -0.028", "H 2.445 0.833 1.685", "H 2.022 -0.951 2.690", "H 1.622 -1.498 4.095", "H 3.197 -0.304 0.895"]}, "run_times": ["search by a learned potential (OrbMol-v2) plus a model of solvation (39 atoms): 1,532 s on 32 vCPUs (Intel Xeon).", "convergence of saddles, with the descents to their ends, by B3LYP-D4 in C-PCM water, in PySCF, 3 runs (39 atoms): 1,995 to 2,304 s each on 16 vCPUs (Intel Xeon).", "relaxation of the lowest candidates by B3LYP-D4 in C-PCM water, in PySCF, 4 runs (39 atoms): 1,185 to 1,923 s each on 16 vCPUs (AMD EPYC, Intel Xeon).", "vibrations by B3LYP-D4 in C-PCM water, in PySCF, 7 runs (39 atoms): 2,115 to 4,940 s each on 32 vCPUs (AMD EPYC, Intel Xeon).", "search by a learned potential (OrbMol-v2) plus a model of solvation, 2 runs (11 to 28 atoms): 94 to 2,044 s each on 16 vCPUs (AMD EPYC).", "relaxation of the lowest candidates by B3LYP-D4 in C-PCM water, in PySCF, 4 runs (3 to 11 atoms): 17 to 139 s each on 4 vCPUs (AMD EPYC, Intel Xeon).", "vibrations by B3LYP-D4 in C-PCM water, in PySCF, 4 runs (3 to 11 atoms): 7 to 210 s each on 4 vCPUs (AMD EPYC).", "relaxation of the lowest candidates by B3LYP-D4 in C-PCM water, in PySCF (28 atoms): 419 s on 8 vCPUs (AMD EPYC).", "vibrations by B3LYP-D4 in C-PCM water, in PySCF (28 atoms): 659 s on 16 vCPUs (AMD EPYC).", "search by a learned potential (OrbMol-v2) plus a model of solvation, 3 runs (3 to 9 atoms): 10 to 198 s each on 4 vCPUs (AMD EPYC, Intel Xeon).", "def2-TZVPD single points in PySCF, in four functionals in SMD water, and in ωB97M-V also in C-PCM and a vacuum, 7 runs (39 atoms): 1,252 to 2,105 s each on 8 vCPUs (AMD EPYC, Intel Xeon).", "def2-TZVPD single points in PySCF, in four functionals in SMD water, and in ωB97M-V also in C-PCM and a vacuum, 5 runs (3 to 28 atoms): 18 to 758 s each on 4 vCPUs (AMD EPYC)."]}